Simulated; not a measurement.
{"formula": "PdBi2", "space_group": "Fm-3m", "property": "Bader charges", "method": {"name": "r²SCAN+rVV10, with Bader's analysis of the density", "program": "our DFT code", "known_error": "In our tests on over 100 crystals, our DFT code's and VASP's mean charges of an element differed by 0.01 e in the median, and by about 0.3 e at most, in perchlorates, where our DFT code's match a calculation with all the electrons."}, "notes": ["A Bader charge is not an oxidation state: in a salt it's usually smaller, and in an alloy it also counts how the atoms share the space.", "Our own script averages the atoms' charges, and gives any maximum of the density on a bond between two like atoms of a non-metal or metalloid to those atoms.", "Electrons between the atoms, as in an electride, count as an atom's unless the density has a maximum there.", "The values leave out spin–orbit coupling."], "values": {"mean_charges_e": {"Pd": -0.52, "Bi": 0.26}, "mean_basin_volumes_Å3": {"Pd": 20.9, "Bi": 28.4}}, "structure": {"cell": {"a": 6.77}, "sites": [["Pd", "4a", 0, 0, 0], ["Bi", "8c", 0.25, 0.25, 0.25]], "relaxed_in": "r²SCAN+rVV10", "starting_structure": "a calculated one from the Alexandria database"}, "ground_state": {"method": "r²SCAN+rVV10", "program": "our DFT code", "energy_above_hull_meV_per_atom": 0, "magnetic_order": "none"}, "run_times": {"this_property": ["Our DFT code, r²SCAN+rVV10 single point with Bader charges (3 atoms, 14×14×14 k-mesh): 11 s on 4 vCPUs (AMD EPYC)."]}}